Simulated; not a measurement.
{"formula": "C2H4CdCl2N4", "space_group": "P2_1/c", "property": "orbital make-up of the electronic states", "method": {"name": "r²SCAN+rVV10, with Löwdin's projections of the states", "program": "our DFT code", "known_error": "In our tests on 61 crystals, our DFT code and VASP agreed within 0.05 eV on a centre and 1 point on a share nine times in ten, but another choice of orbitals often changes a share by 10 to 60% of itself, and typically moves a centre by 0.1 eV, or by 0.3 for an early metal's d and 0.7 for a metal's p."}, "notes": ["Our DFT code projects the states on free atoms' orbitals, made orthogonal by Löwdin's method, and our own script averages over energy, so counts and shares are approximate.", "A shell's centre is the mean energy of the middle 80% of its filled states, over all its element's atoms, and its marks are the means around their 10% and 90% points. Its count includes its share of the bonds, so a formally empty shell has one too.", "In our tests against measurement (in arXiv:1505.05245 and arXiv:2007.11150), r²SCAN put the d states of Zn and Cd 1.6 to 3.2 eV too high.", "Energies are from the valence-band top, and states are counted down to −12 eV, or −17 for Cd 4d. A shell may have gaps between its marks, so its centre is a mean and needn't be a level. Weight in a distant band can pull a mark far out, and the centre too.", "The shares of the highest filled and the lowest empty state are means over any states that are degenerate with them. Those within 0.3 eV can differ, since a flatter band nearby can outweigh that state.", "The rest of the states lies in shells that aren't named, such as most elements' outer s, or in no orbital, as between the atoms. At the lowest empty state it is so large that the named shells are a poor description. Most metals' empty p shells aren't projected on, so their neighbours' counts and shares take in part of that weight.", "The remaining notes are on the crystal's structure and ground state.", "The gap in r²SCAN+rVV10 is typically 20 to 30% too narrow, by our tests."], "caution": "Some of these results are doubtful; see the notes after them.", "values": {"filled_shells": {"Cd 4d": {"electrons_per_atom": 10.0, "centre_eV": -6.56, "lower_mark_eV": -7.0, "upper_mark_eV": -5.5}, "C 2p": {"electrons_per_atom": 2.0, "centre_eV": -5.45, "lower_mark_eV": -9.7, "upper_mark_eV": -2.7}, "N 2p": {"electrons_per_atom": 4.0, "centre_eV": -4.41, "lower_mark_eV": -9.6, "upper_mark_eV": -0.4}, "H 1s": {"electrons_per_atom": 0.5, "centre_eV": -7.48, "lower_mark_eV": -10.4, "upper_mark_eV": -5.8}, "Cl 3p": {"electrons_per_atom": 5.7, "centre_eV": -1.33, "lower_mark_eV": -3.1, "upper_mark_eV": -0.5}}, "shares_within_0.3_eV_of_the_valence_band_top_percent": {"N 2p": 74, "Cl 3p": 23, "Cd 4d": 1, "C 2p": 1, "the rest": 1}, "shares_within_0.3_eV_of_the_conduction_band_bottom_percent": {"C 2p": 31, "N 2p": 24, "Cl 3p": 6, "H 1s": 2, "the rest": 37}, "shares_of_the_highest_filled_state_percent": {"N 2p": 74, "Cl 3p": 23, "Cd 4d": 1, "C 2p": 1, "the rest": 1}, "shares_of_the_lowest_empty_state_percent": {"C 2p": 18, "N 2p": 12, "Cl 3p": 10, "H 1s": 3, "the rest": 57}}, "structure": {"cell": {"a": 6.73, "b": 8.959, "c": 11.732, "beta": 116.37}, "sites": [["Cd", "4e", 0.2269, 0.0971, 0.4736], ["C", "4e", 0.222, 0.1806, 0.1919], ["C", "4e", 0.2489, 0.031, 0.0422], ["N", "4e", 0.215, 0.1681, 0.0803], ["N", "4e", 0.2266, 0.0174, 0.9247], ["N", "4e", 0.2241, 0.1994, 0.291], ["N", "4e", 0.299, 0.5881, 0.6168], ["H", "4e", 0.2002, 0.1073, 0.8674], ["H", "4e", 0.2549, 0.5822, 0.3936], ["H", "4e", 0.3113, 0.5843, 0.7062], ["H", "4e", 0.3127, 0.6897, 0.5832], ["Cl", "4e", 0.199, 0.5568, 0.1525], ["Cl", "4e", 0.3442, 0.6564, 0.9037]], "relaxed_in": "r²SCAN+rVV10", "starting_structure": "a measured one from the Crystallography Open Database"}, "ground_state": {"method": "r²SCAN+rVV10", "program": "our DFT code", "energy_above_hull_meV_per_atom": 83, "magnetic_order": "none"}, "notes_on_the_results": {"notes": ["What a shell has below the lowest energy that is counted, as in the 2s bands of N, O and F, is left out, so its count can be short. That limit may run through a band here, so the marks and centres of H 1s may depend on it."]}, "run_times": {"this_property": ["Our DFT code, r²SCAN+rVV10 single point with density of states (52 atoms, 36 k-points, 378-point k-mesh for the density of states): 1.9 min on 16 vCPUs (AMD EPYC)."]}}